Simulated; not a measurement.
{"formula": "Mg2GaAl2", "space_group": "Cmmm", "property": "electric field gradients and quadrupole couplings", "method": {"name": "r²SCAN", "program": "dft", "known_error": "In our tests on 74 crystals, 83 quadrupole couplings of various elements lay typically 10% from the measured ones, and within 25% four times in five, though small ones can be far off."}, "notes": ["The gradients are for atoms at rest. Vzz is the tensor's principal value of largest size. A coupling is the size of eQVzz/h, for the isotope's tabulated quadrupole moment Q (Stone, IAEA, INDC(NDS)-0833, 2021)."], "caution": "Some of these results are doubtful; see the notes after them.", "structure": {"cell": {"a": 4.475, "b": 13.877, "c": 2.972}, "sites": [["Mg", "4i", 0, 0.1095, 0], ["Ga", "2c", 0.5, 0, 0.5], ["Al", "4j", 0, 0.3017, 0.5]], "relaxed_in": "r²SCAN", "starting_structure": "a calculated one from the Alexandria database"}, "values": {"sites": {"Mg": {"Vzz_1e21_V_per_m2": -0.23, "asymmetry": 0.87, "isotope": "25Mg", "quadrupole_coupling_size_MHz": 1.1, "highest_NQR_line_MHz": 0.296}, "Ga": {"Vzz_1e21_V_per_m2": 3.82, "asymmetry": 0.17, "isotope": "69Ga", "quadrupole_coupling_size_MHz": 15.8, "highest_NQR_line_MHz": 7.94}, "Al": {"Vzz_1e21_V_per_m2": -1.13, "asymmetry": 0.92, "Vzz_axis": "along a", "isotope": "27Al", "quadrupole_coupling_size_MHz": 4.01, "highest_NQR_line_MHz": 1.07}}}, "ground_state": {"method": "r²SCAN", "program": "dft", "energy_above_hull_meV_per_atom": 79, "magnetic_order": "none"}, "notes_on_the_results": {"notes": ["By Löwdin's projections, Al's p orbital along the axis of Vzz holds 0.91 electrons, and the two across it 0.83 each on average. These counts move charge from anions to cations, so they compare only between sites with like neighbours, and to about 0.03 electron. In our tests an imbalance of under 0.2 electron followed the gradient poorly.", "At Mg and Ga, a coarser mesh of k-points may change the gradient by up to a quarter, or by 0.04 × 10²¹ V/m² where it is small.", "Where the asymmetry is near 1, Vzz's sign and axis say little.", "The remaining notes are on the crystal's structure and ground state.", "The crystal's relaxation began in space group P2/m with 5 atoms in the primitive cell, and ended within 0.03 Å of the higher symmetry of space group Cmmm."]}, "run_times": {"this_property": ["r²SCAN single point with electric field gradients, 2 runs (5 atoms): 8 s (2,002 k-points) and 14 s (4,104 k-points) on 16 vCPUs (AMD EPYC).", "r²SCAN single point (5 atoms, 968 k-points): 18 s on 4 vCPUs (AMD EPYC).", "Together these used 7.1 vCPU-minutes."]}}